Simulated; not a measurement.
{"material": "an amorphous solid of 40.0% P₂O₅, 20.0% Al₂O₃, 35.0% Na₂O, 5.0% K₂O by moles", "nominal_atomic_percent": {"Al": 8.0, "K": 2.0, "Na": 14.0, "O": 60.0, "P": 16.0}, "how_its_cells_were_made": "The learned potential PET-MAD-S 1.6 cooled 6 melts of about 100 atoms (starting temperature 3300 to 4100 K) at 73 to 91 K/ps, with its pressure corrected to DFT's, to 45% of their starting temperature, and then to 300 K in a few ps. VASP, in r²SCAN+rVV10 without spin, then relaxed each glass's atoms and volume at 0 K. Springs kept the hot anions from pairing. So fast a quench leaves more disorder than a real glass has, and the composition may really crystallise or unmix.", "cell": "Number 3 of 6. One cell's values scatter about the glass's.", "atoms_in_the_cell": {"Al": 8, "K": 2, "Na": 14, "O": 60, "P": 16}, "structure": {"method": "A learned potential's quench, last relaxed in r²SCAN+rVV10 by our DFT code.", "cubic_cell_side_angstrom": 11.113, "positions_angstrom": {"Al": [[2.54, 5.8, 6.86], [4.58, 7.86, 0.87], [10.72, 0.12, 3.69], [8.81, 5.08, 1.78], [2.3, 9.67, 10.54], [7.6, 8.84, 1.58], [0.44, 6.19, 2.92], [4.87, 10.54, 1.25]], "K": [[4.64, 0.93, 8.54], [6.26, 4.55, 10.47]], "Na": [[5.44, 8.8, 6.04], [9.61, 10.18, 6.77], [10.17, 0.05, 0.48], [9.66, 2.9, 9.88], [4.97, 1.2, 4.68], [8.61, 7.63, 4.45], [0.83, 6.38, 9.42], [1.77, 9.67, 6.33], [7.07, 2.1, 2.22], [3.38, 4.06, 3.43], [3.45, 4.04, 9.22], [7.99, 6.05, 7.43], [9.67, 3.9, 5.73], [6.46, 8.69, 9.61]], "O": [[0.03, 1.17, 10.0], [8.18, 9.61, 3.07], [2.53, 2.96, 1.38], [1.02, 0.33, 4.65], [1.62, 5.1, 2.11], [1.68, 4.61, 10.71], [7.7, 3.86, 6.93], [10.81, 9.81, 2.66], [8.34, 7.4, 0.83], [2.11, 9.68, 2.84], [6.16, 6.57, 5.92], [3.74, 7.84, 2.5], [4.34, 2.75, 10.72], [3.3, 6.27, 8.36], [5.33, 6.24, 1.33], [6.8, 10.9, 9.57], [7.16, 4.97, 2.38], [4.44, 7.16, 10.32], [3.74, 5.76, 5.61], [6.07, 1.9, 6.58], [5.61, 4.09, 5.51], [2.15, 4.14, 7.26], [1.74, 2.06, 8.42], [9.05, 3.31, 2.12], [9.87, 6.24, 6.04], [2.92, 0.59, 6.25], [5.17, 5.65, 3.72], [0.86, 6.41, 4.6], [0.98, 2.31, 6.05], [10.85, 3.55, 7.82], [3.43, 8.83, 4.84], [9.88, 5.96, 2.76], [6.24, 0.46, 0.82], [0.96, 9.67, 0.57], [10.92, 8.5, 5.65], [0.13, 3.36, 1.13], [7.67, 6.76, 9.58], [2.32, 8.24, 9.48], [0.86, 7.65, 2.02], [8.22, 10.09, 0.38], [4.51, 10.2, 3.02], [7.5, 9.66, 5.47], [4.51, 8.51, 8.19], [3.69, 0.82, 1.11], [11.02, 3.44, 3.73], [8.9, 5.19, 0.01], [6.85, 7.4, 3.02], [2.79, 2.15, 4.28], [3.72, 9.44, 0.35], [2.19, 11.05, 9.51], [10.53, 1.33, 2.41], [0.36, 11.07, 7.78], [9.31, 0.03, 4.67], [6.97, 0.55, 3.89], [8.28, 1.42, 10.92], [10.11, 7.2, 10.11], [5.93, 8.97, 1.04], [4.9, 2.85, 2.1], [1.09, 6.77, 6.97], [5.42, 3.89, 8.05]], "P": [[8.79, 6.71, 10.61], [0.04, 7.01, 5.8], [7.39, 0.19, 10.9], [1.54, 4.08, 0.97], [5.24, 5.58, 5.31], [1.07, 3.06, 7.41], [6.18, 6.14, 2.58], [2.05, 1.31, 5.27], [6.28, 3.34, 6.92], [10.47, 2.86, 2.48], [7.88, 10.54, 4.28], [3.53, 9.08, 3.37], [3.69, 7.6, 9.05], [0.95, 0.68, 8.94], [4.02, 2.3, 1.0], [0.9, 9.15, 2.01]]}}, "density": {"method": "The volume that VASP's r²SCAN+rVV10 gave after the learned potential's quench.", "known_error": "It was 4% from the measured density (root mean square) in 45 oxide glasses and dense films.", "g_per_cm3": 2.51}, "thermal_conductivity": {"method": "Calculated by the harmonic theory of Allen and Feldman, in r²SCAN+rVV10 without spin, by our plane-wave PAW DFT code. That relaxed the cell's atoms again at its volume, to 0.003 eV/Å, and found its force constants by perturbation theory, at 500 eV and Γ. They were interpolated to 4×4×4 wavevectors, with the long-ranged forces of the Born charges. A mode's diffusivity sums its couplings to the others by the heat flux, and we gave that sum's delta function a Gaussian's standard deviation of 1.3 meV, which is four spacings of the lower half of the modes. The modes have Bose–Einstein statistics, and the structure is frozen at every temperature. Anharmonicity, the long free paths of sound waves, any electrons' heat and a film's interfaces are left out.", "known_error": "It usually reads low, and it failed its check on films. For about 55 bulk oxide glasses at room temperature, it gave a median 0.8 of the measured value, and 0.65 to 1.1 for eight in ten. About a quarter of those were measured as diffusivities, which we multiplied by our own heat capacities. For 19 oxide and nitride films the median was 0.8 too, but that range was 0.5 to 1.6, and it predicted the changes between one laboratory's films no better than assuming none. In–Zn and In–Ga–Zn oxides read 0.45 to 0.75, and no oxide of Hf or Zr could be checked. Other temperatures are nearly unchecked, and the cold values can be much lower still, as Si₃N₄'s was at 100 K.", "at_300_k_w_per_m_k": 0.629, "along_x_y_and_z_at_300_k_w_per_m_k": [0.661, 0.652, 0.573], "by_temperature_w_per_m_k": {"100 K": 0.389, "150 K": 0.488, "200 K": 0.551, "250 K": 0.595, "300 K": 0.629, "400 K": 0.675, "500 K": 0.706, "600 K": 0.726}}, "dielectric_response": {"method": "Perturbation theory in r²SCAN+rVV10 by our DFT code, on a shifted 2×2×2 mesh, with the ions' part from the harmonic modes at Γ. One soft mode can dominate that part in a cell.", "known_error": "These weren't themselves checked against measurements. In 356 oxide cells both constants were a median 2% above those of a method in VASP, whose static constant erred by about 25% against measured oxides. That one was 1.6 to 1.8 times too high for five of nine films with much La or Zr, and only 0.4 to 0.6 of the four highest measured constants, those of Nb₂O₅, SrTa₂O₆, LaLuO₃ and a bismuth borate.", "electronic_dielectric_constant": 2.23, "static_dielectric_constant": 6.31, "mean_born_charges_e": {"Al": 2.74, "K": 1.18, "Na": 1.1, "O": -1.52, "P": 3.23}}, "run_times": ["r²SCAN+rVV10 relaxation, perturbation theory with a field and Allen–Feldman sums in our DFT code (100 atoms): 477 s on 16 vCPUs (AMD EPYC)."]}